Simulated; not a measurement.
{"formula": "CaLaPd5Sn2", "space_group": "P4/mmm", "property": "optical response and colour of a metal", "method": {"name": "r²SCAN", "program": "dft", "known_error": "In our tests on 21 metals, its reflectance near 633 nm missed the measured one by 4 percentage points in the median, but by 19 to 28 in copper, TiN and AuAl₂, and in an earlier test by 38 in VN."}, "notes": ["The spectrum is that of independent particles, without local fields or spin–orbit coupling. The free electrons' damping isn't calculated, but taken as 0.1 eV. The transitions between bands are smeared by 0.1 eV, and their lifetimes, which would smooth peaks and dips, are left out.", "A reflectance is a flat surface's at normal incidence, and the colour is that of its mirror reflection in daylight. They and ε are means over polarisations. The film is free-standing and has that mean ε, and the sunlight is AM1.5G. The sphere is far smaller than the wavelength, and a value for a range is a mean over photon energy. The dip is the lowest clear local minimum from 390 to 750 nm, and its place is only rough.", "r²SCAN misplaces the f levels of La, so the transitions from or to them are unreliable.", "The lowest plasmon is taken as the first energy at which ε₁ rises through zero with an ε₂ under 2, or under 5 if that zero is sharp. The strongest peak of energy loss can lie far higher. Over 8 eV ε₁ often grazes zero, so the plasmon can be many eV wide, and another zero could have counted. Its energy hasn't been tested against measurement."], "structure": {"cell": {"a": 4.466, "c": 9.433}, "sites": [["Ca", "1a", 0, 0, 0], ["La", "1b", 0, 0, 0.5], ["Pd", "1d", 0.5, 0.5, 0.5], ["Pd", "4i", 0, 0.5, 0.2926], ["Sn", "2h", 0.5, 0.5, 0.1503]], "relaxed_in": "r²SCAN", "starting_structure": "a calculated one from the Alexandria database"}, "values": {"unscreened_plasma_energy_of_free_electrons_eV": 4.41, "least_unscreened_plasma_energy_over_polarisations_eV": 3.63, "polarisation_of_plasmon_and_onset": "across c", "lowest_plasmon_eV": 11.82, "interband_onset_eV": null, "reflectance_percent": {"450 nm": 52, "550 nm": 57, "633 nm": 50, "650 nm": 49}, "permittivity_at_633_nm": {"ε1": 3.0, "ε2": 19}, "dip_in_reflectance": {"wavelength_nm": 690, "reflectance_percent": 46}, "interband_ε2": {"0.5 eV": 59, "0.75 eV": 31, "1 eV": 18, "1.25 eV": 21, "1.5 eV": 16, "2 eV": 19, "3 eV": 8.5, "5 eV": 6.2}, "colour_CIELAB": {"L*": 80, "a*": -8, "b*": 3, "C*": 8}, "sunlight_absorbed_by_an_opaque_piece_percent": 42, "daylight_through_a_10_nm_film_percent": 23, "width_of_hyperbolic_range_eV": 0.0, "absorption_of_a_small_sphere_in_water_um2_per_um3": {"400 to 700 nm": 21, "700 to 1350 nm": 7.7}, "mean_interband_ε2_from_800_to_2500_nm": 27}, "ground_state": {"method": "r²SCAN", "program": "dft", "energy_above_hull_meV_per_atom": 90, "magnetic_order": "none"}, "notes_on_the_results": {"notes": ["The free electrons' plasma energy is 4.41 eV (4.7 across c and 3.6 along c). The plasmon is given for light polarised across c, where the crystal conducts best. That polarisation's ε₁ first rises through zero at 1.75 eV, but with an ε₂ of 14 that is too damped to count as a plasmon. The lowest zero that is sharp, or has little loss, is the plasmon at 11.82 eV.", "Up to 8 eV, the mean ε₂ of the transitions between bands has local peaks of 20 at 2.2 eV and 8.6 at 4.2 eV. For light polarised across c, the ε₂ of the transitions between bands is already over 1 at 0.3 eV, the lowest energy that is looked at, so no onset is given. A clear window, in which it stays under 1 just above the plasmon, is looked for only where the plasmon lies under 5 eV.", "Between 0.5 and 5 eV, a small sphere of it in water absorbs with its most prominent peak at 3.76 eV, where its cross-section for each volume is 45 μm² per μm³ and ε is −1.9 + 6.9i for the polarisation that absorbs most. By 5 eV that cross-section has risen further, to 76. The sphere's plasmon needs ε₁ near −3.5 and a small ε₂.", "From 3.43 eV to 3.87 eV, ε₁ is negative for one polarisation and positive for another, and that is the widest of several such stretches. But to count as hyperbolic it has to be larger in size than ε₂ in both, and no such range is 0.05 eV wide. Within that stretch it comes nearest at 3.79 eV, where ε is 1.3 + 6.7i across c and −1.4 + 6.7i along c."]}, "run_times": {"this_property": ["r²SCAN single point with independent-particle optics (9 atoms, 294 k-points, 147-point k-mesh for the optics, 167 bands, k·p interpolation between the k-points): 2.5 min on 4 vCPUs (Intel Xeon)."]}}